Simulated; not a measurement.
{"material": "amorphous SiO₂/largely crystalline HfO₂ with an oxide layer of 75% Ti and 25% Pm", "family": "dipole layers between amorphous silica and largely crystalline hafnia", "design": {"dopant": "Ti", "codopant": "Pm", "share": 25}, "added_cations_1e14_per_cm2": {"Pm": 1.81, "Ti": 5.44}, "method": "Learned potentials made this structure. NEP89 quenched the two films, and PET-MAD relaxed them, and then, with every mass set to 25 u, melted the middle of the stack at 5000 K, held it at 3200 K for 4.5 ps, cooled it to 1400 K in 9 ps and then to 100 K, and relaxed it. r²SCAN in our DFT code at 500 eV (PAW, Γ point, dipole correction) then relaxed it for up to 12 steps, towards 0.12 eV/Å. Atoms tagged 0 stayed where the potentials put them, and those tagged 2 moved as one body. The undoped stacks' and crystalline oxides' values were calculated beforehand in our DFT code, with the same PAW files. A threshold shift is the vacuum step of a blank, which is the same stack with a layer of HfO₂, less this stack's. The learned potential is poor for open 4f shells, so it melted La in place of Pm, and only the DFT relaxation tells the two apart. There Pm is trivalent, with its 4f electrons held in the core, so their levels are left out of the gap.", "check_against_measurements": "This method missed its check: for six elements, differences between mean shifts were 0.32 V off, where 0.25 was allowed and predicting no change gives 0.44. That supports a large change's direction, and not its size. The other quantities are unchecked. No measured shift was compared for Pm. Measured with Ti alone, in other stacks: about +0.25 V for 1 nm of its oxide (Maeng et al., Applied Physics Letters 96, 082905, 2010).", "limits": "There is no silicon channel, gate metal or fixed charge, and the layer was put at the interface by hand. The potentials have no explicit long-range electrostatics. PET-MAD's energies favour large dipoles more than r²SCAN's do, so it probably exaggerates differences between layers. The slab's free faces can set its gap. The melt's height is fixed by an assumed volume for each oxide, which the added thickness mostly repeats.", "note": "This is one small glass. Its step scatters from glass to glass by 0.6 to 1.2 V, depending on the layer, so only the mean of many is a prediction. A state's shares are as our DFT code divides it among the atoms, and another division would give other shares.", "caution": "Some of these results are doubtful; see the notes after them.", "zero_of_the_shifts": "The blank only adds HfO₂ to HfO₂, which should shift nothing, yet its vacuum step lies 0.26 ± 0.05 V from that of the stack with no layer, for an unknown cause. So the zero of these shifts is unsure by about that much, and those from the blank were mostly more negative than the measured ones. This layer's mean shift is negative from the blank and positive from the stack with no layer, so the calculation doesn't show which way it moves a threshold.", "threshold_shift_of_all_cells_V": {"mean": -0.133, "standard_error": 0.073, "cells": 127, "mean_from_the_stack_with_no_layer": 0.135}, "r2SCAN": {"vacuum_step_hafnia_less_silica_eV": -1.375, "slab_gap_eV": 2.734, "highest_filled_state_shares": {"O": 0.94, "Si": 0.04, "Hf": 0.0, "Ti": 0.0, "Pm": 0.01}, "lowest_empty_state_shares": {"O": 0.21, "Si": 0.01, "Hf": 0.02, "Ti": 0.76, "Pm": 0.01}, "threshold_shift_V": -0.04, "largest_force_left_eV_per_angstrom": 0.075, "dopants": {"Pm": {"effective_coordination_number": 4.83, "oxygen_bond_angstrom": 2.322, "share_of_its_oxygens_on_Si": 0.6, "share_of_its_oxygens_on_Hf": 0.4}, "Ti": {"effective_coordination_number": 4.39, "oxygen_bond_angstrom": 1.875, "share_of_its_oxygens_on_Si": 0.22, "share_of_its_oxygens_on_Hf": 0.65}}, "Si_O_Si_bridges": 42, "oxygens_on_one_Si": 12, "O_O_bonds": 0}, "structure_from_the_learned_potentials": {"cell_angstrom": [10.5, 10.5, 29.0], "elements": "O O O O O Si Si O Si Si Si O Si Si O O O Si O Si Si O O Si Si Si O O O O O Si O O O O O O O O Si O O O Si O O O O O O O O Si O O O Si Si O Si Si Si O Si O Si O O O O O Hf O O O Hf O Hf O O O O O O O Hf O O O Hf Hf O O O O Hf O O O O O O Hf Hf O Hf O Hf O O Hf O O Hf Hf O O Hf O Hf O Hf O Hf O Hf O O Hf O Hf O O Hf O O O O O O O Hf Hf Ti O O Ti O O O O Ti O O Pm Ti O O O Ti O Pm Ti O O O", "tags": "10101100000011110010110100110001001100111010000101011100101101001011011021122222121211221221222121211111111222211122211221121112221212122121121111111111111111111111111", "positions_angstrom": [[9.306, 7.282, 10.71], [6.463, 9.793, 5.346], [7.69, 5.229, 12.228], [7.145, 3.904, 5.727], [6.215, 3.592, 13.601], [9.229, 0.777, 9.046], [5.062, 9.721, 6.184], [4.737, 3.018, 6.27], [2.286, 0.317, 6.264], [1.471, 7.931, 7.533], [6.609, 5.971, 8.619], [3.157, 4.156, 8.0], [3.501, 4.256, 11.702], [8.403, 5.922, 10.881], [1.015, 8.068, 9.12], [4.899, 5.065, 11.92], [5.326, 6.929, 8.245], [5.747, 4.28, 6.462], [2.861, 7.434, 13.06], [3.699, 2.698, 7.46], [10.443, 8.466, 10.321], [1.989, 2.332, 9.733], [3.79, 0.089, 5.628], [6.332, 4.278, 12.098], [8.681, 3.822, 6.295], [6.807, 9.943, 8.613], [9.711, 9.928, 9.814], [4.679, 8.746, 11.769], [4.597, 8.189, 6.074], [6.177, 4.528, 8.013], [0.676, 4.201, 8.639], [5.052, 2.171, 10.292], [8.748, 3.639, 7.915], [8.982, 10.395, 5.407], [2.616, 4.309, 13.08], [6.952, 6.103, 10.152], [1.889, 9.407, 6.975], [8.011, 6.479, 7.898], [9.702, 2.134, 9.837], [7.599, 0.828, 8.97], [2.115, 3.844, 9.257], [4.516, 2.015, 8.679], [10.329, 10.327, 15.333], [9.978, 0.842, 7.623], [9.97, 1.032, 6.007], [5.452, 10.163, 7.723], [8.366, 7.775, 5.584], [2.847, 10.3, 12.768], [2.732, 6.909, 7.28], [0.763, 8.984, 11.557], [0.962, 0.732, 5.4], [6.303, 3.169, 10.832], [5.356, 0.668, 10.821], [3.582, 8.906, 12.976], [9.45, 2.54, 5.648], [2.49, 1.681, 7.137], [6.183, 5.546, 15.545], [7.912, 9.303, 5.925], [5.877, 9.707, 11.318], [6.597, 9.113, 9.983], [9.066, 6.73, 6.639], [6.627, 4.01, 15.149], [4.341, 6.862, 6.935], [4.889, 5.607, 6.03], [7.581, 9.425, 14.022], [9.337, 5.275, 5.957], [9.747, 3.657, 9.178], [6.868, 9.794, 12.605], [0.046, 7.358, 6.969], [2.607, 4.833, 10.481], [9.259, 4.695, 10.297], [7.828, 9.237, 7.559], [9.549, 9.479, 22.114], [9.467, 5.644, 19.99], [3.901, 2.705, 11.357], [0.162, 0.729, 21.835], [6.88, 7.729, 23.205], [5.729, 2.479, 23.644], [4.29, 2.477, 22.125], [2.921, 9.471, 23.587], [7.412, 7.036, 18.257], [0.477, 5.98, 23.65], [10.388, 2.432, 15.452], [5.73, 5.982, 23.644], [8.651, 6.662, 16.004], [3.969, 2.211, 19.79], [6.881, 4.23, 23.21], [2.92, 5.974, 23.598], [9.575, 9.935, 19.925], [0.162, 4.228, 21.838], [9.546, 2.48, 22.117], [9.419, 6.807, 18.136], [2.884, 0.728, 21.639], [5.409, 4.227, 21.828], [2.92, 2.47, 23.603], [5.313, 7.911, 17.267], [9.548, 5.98, 22.113], [0.359, 6.176, 16.815], [0.477, 2.477, 23.654], [8.634, 0.903, 17.507], [1.953, 9.497, 19.441], [2.584, 1.483, 15.156], [2.821, 7.197, 17.736], [10.194, 8.047, 15.255], [3.588, 8.121, 16.12], [0.425, 6.605, 14.049], [0.303, 4.147, 19.437], [5.411, 7.726, 21.819], [4.292, 5.975, 22.124], [2.887, 7.715, 21.639], [8.168, 2.483, 23.582], [5.784, 7.841, 19.273], [0.775, 2.211, 12.899], [3.642, 3.907, 17.355], [1.629, 7.725, 23.224], [1.627, 4.224, 23.23], [8.137, 4.229, 21.625], [6.896, 2.338, 19.409], [2.281, 5.244, 17.16], [8.137, 0.733, 21.625], [6.878, 0.73, 23.208], [5.914, 2.942, 16.159], [2.416, 7.424, 19.652], [8.168, 9.48, 23.575], [7.782, 4.112, 19.575], [9.511, 2.651, 19.989], [3.49, 0.367, 19.028], [2.884, 4.217, 21.646], [0.478, 9.477, 23.651], [4.294, 9.476, 22.116], [6.853, 9.542, 19.422], [1.629, 0.725, 23.226], [7.63, 0.406, 14.808], [0.165, 7.73, 21.83], [5.113, 3.056, 18.29], [5.729, 9.479, 23.638], [8.169, 5.983, 23.577], [1.794, 5.469, 19.311], [8.139, 7.727, 21.622], [4.362, 9.312, 19.897], [3.138, 6.238, 15.443], [5.407, 0.729, 21.823], [7.939, 0.604, 19.435], [9.949, 4.381, 16.131], [2.099, 6.02, 13.912], [0.384, 7.693, 19.194], [0.867, 3.698, 17.622], [1.646, 0.088, 16.04], [4.308, 9.1, 14.465], [5.014, 1.039, 17.773], [8.222, 3.827, 15.295], [4.33, 6.541, 19.94], [9.109, 1.069, 15.806], [6.772, 8.467, 15.084], [6.121, 4.716, 18.844], [1.435, 0.706, 11.26], [6.86, 7.06, 16.281], [3.312, 10.034, 16.926], [1.651, 8.71, 15.58], [9.733, 8.676, 17.254], [1.506, 2.778, 14.323], [8.981, 8.697, 13.828], [5.012, 0.824, 15.53], [0.251, 9.515, 18.652], [9.024, 4.531, 17.973], [1.348, 4.472, 15.203], [1.054, 0.519, 17.668]]}, "structure_after_r2SCAN": {"cell_angstrom": [10.5, 10.5, 29.0], "elements": "O O O O O Si Si O Si Si Si O Si Si O O O Si O Si Si O O Si Si Si O O O O O Si O O O O O O O O Si O O O Si O O O O O O O O Si O O O Si Si O Si Si Si O Si O Si O O O O O Hf O O O Hf O Hf O O O O O O O Hf O O O Hf Hf O O O O Hf O O O O O O Hf Hf O Hf O Hf O O Hf O O Hf Hf O O Hf O Hf O Hf O Hf O Hf O O Hf O Hf O O Hf O O O O O O O Hf Hf Ti O O Ti O O O O Ti O O Pm Ti O O O Ti O Pm Ti O O O", "tags": "10101100000011110010110100110001001100111010000101011100101101001011011021122222121211221221222121211111111222211122211221121112221212122121121111111111111111111111111", "positions_angstrom": [[9.337, 7.315, 10.71], [6.463, 9.793, 5.346], [7.745, 5.276, 12.214], [7.145, 3.904, 5.727], [6.297, 3.603, 13.513], [9.216, 0.793, 9.034], [5.062, 9.721, 6.184], [4.737, 3.018, 6.27], [2.286, 0.317, 6.264], [1.471, 7.931, 7.533], [6.609, 5.971, 8.619], [3.157, 4.156, 8.0], [3.568, 4.347, 11.648], [8.436, 5.961, 10.861], [1.018, 8.088, 9.117], [4.971, 5.145, 11.867], [5.326, 6.929, 8.245], [5.747, 4.28, 6.462], [2.865, 7.678, 12.981], [3.699, 2.698, 7.46], [10.463, 8.508, 10.321], [1.999, 2.356, 9.773], [3.79, 0.089, 5.628], [6.389, 4.328, 12.03], [8.681, 3.822, 6.295], [6.807, 9.943, 8.613], [9.717, 9.964, 9.81], [4.716, 8.841, 11.706], [4.597, 8.189, 6.074], [6.177, 4.528, 8.013], [0.676, 4.201, 8.639], [5.087, 2.23, 10.259], [8.748, 3.639, 7.915], [8.982, 10.395, 5.407], [2.691, 4.471, 13.023], [6.976, 6.118, 10.144], [1.889, 9.407, 6.975], [8.011, 6.479, 7.898], [9.704, 2.144, 9.836], [7.594, 0.842, 8.942], [2.119, 3.855, 9.26], [4.516, 2.015, 8.679], [10.275, 10.683, 15.27], [9.978, 0.842, 7.623], [9.97, 1.032, 6.007], [5.452, 10.163, 7.723], [8.366, 7.775, 5.584], [2.861, 10.51, 12.514], [2.732, 6.909, 7.28], [0.752, 9.065, 11.555], [0.962, 0.732, 5.4], [6.358, 3.231, 10.763], [5.418, 0.737, 10.751], [3.589, 9.141, 12.843], [9.45, 2.54, 5.648], [2.49, 1.681, 7.137], [6.365, 5.574, 15.409], [7.912, 9.303, 5.925], [5.915, 9.79, 11.264], [6.637, 9.115, 9.974], [9.066, 6.73, 6.639], [6.704, 4.016, 15.054], [4.341, 6.862, 6.935], [4.889, 5.607, 6.03], [7.546, 9.613, 13.96], [9.337, 5.275, 5.957], [9.748, 3.667, 9.173], [6.902, 9.968, 12.523], [0.046, 7.358, 6.969], [2.638, 4.886, 10.438], [9.278, 4.72, 10.281], [7.828, 9.237, 7.559], [9.569, 9.766, 21.938], [9.474, 5.909, 19.814], [3.972, 2.799, 11.336], [0.182, 1.016, 21.658], [6.901, 8.015, 23.028], [5.749, 2.766, 23.468], [4.31, 2.764, 21.948], [2.941, 9.757, 23.41], [7.406, 7.28, 18.065], [0.497, 6.266, 23.474], [10.558, 2.65, 15.34], [5.75, 6.269, 23.468], [8.678, 6.897, 15.846], [3.938, 2.514, 19.637], [6.902, 4.516, 23.034], [2.94, 6.26, 23.422], [9.599, 10.208, 19.759], [0.183, 4.514, 21.661], [9.566, 2.766, 21.94], [9.42, 7.059, 17.967], [2.904, 1.014, 21.463], [5.43, 4.514, 21.652], [2.941, 2.756, 23.427], [5.307, 8.157, 17.048], [9.568, 6.266, 21.936], [0.366, 6.408, 16.674], [0.498, 2.763, 23.478], [8.678, 1.284, 17.344], [1.97, 9.694, 19.332], [2.673, 1.714, 15.013], [2.804, 7.488, 17.578], [10.22, 8.311, 15.128], [3.558, 8.409, 15.953], [0.45, 6.849, 13.936], [0.302, 4.398, 19.279], [5.431, 8.012, 21.642], [4.312, 6.262, 21.947], [2.907, 8.002, 21.462], [8.188, 2.77, 23.406], [5.774, 8.171, 19.032], [0.824, 2.397, 12.792], [3.658, 4.183, 17.19], [1.65, 8.011, 23.047], [1.648, 4.511, 23.054], [8.157, 4.516, 21.449], [6.898, 2.607, 19.252], [2.302, 5.518, 17.009], [8.157, 1.02, 21.448], [6.898, 1.016, 23.031], [5.878, 3.048, 16.052], [2.414, 7.645, 19.499], [8.188, 9.766, 23.398], [7.778, 4.386, 19.4], [9.517, 2.902, 19.822], [3.42, 0.657, 18.875], [2.905, 4.504, 21.47], [0.498, 9.764, 23.475], [4.314, 9.762, 21.94], [6.914, 9.834, 19.152], [1.65, 1.012, 23.049], [7.491, 0.552, 14.805], [0.185, 8.016, 21.653], [5.105, 3.294, 18.141], [5.75, 9.766, 23.461], [8.189, 6.27, 23.4], [1.802, 5.708, 19.151], [8.159, 8.014, 21.446], [4.401, 9.642, 19.715], [3.146, 6.508, 15.307], [5.428, 1.016, 21.646], [7.979, 0.902, 19.265], [10.017, 4.558, 16.006], [2.107, 6.24, 13.783], [0.377, 7.934, 19.044], [0.888, 3.944, 17.468], [1.587, 0.435, 15.931], [4.302, 9.426, 14.325], [4.976, 1.272, 17.678], [8.286, 3.633, 15.276], [4.356, 6.842, 19.751], [9.012, 1.464, 15.629], [6.739, 8.511, 14.858], [6.134, 4.966, 18.641], [1.266, 0.804, 11.247], [6.868, 7.181, 16.119], [3.306, 10.291, 16.778], [1.628, 9.06, 15.422], [9.761, 8.936, 17.111], [1.602, 3.022, 14.175], [9.006, 9.011, 13.76], [4.949, 1.008, 15.462], [0.29, 9.745, 18.52], [9.041, 4.779, 17.808], [1.381, 4.729, 15.067], [1.163, 0.814, 17.636]]}, "notes_on_the_results": {"known_limit": "Where our DFT code holds a lanthanide's 4f shell in the core, it uses pslibrary's PAW files with an added f projector. That projector was set by agreement with VASP, so a repeat in VASP isn't wholly independent. "}, "run_times": ["melt and quench of 2 cells with the learned potential PET-MAD, 64 runs (167 atoms): 2,032 to 8,424 s each on 4 vCPUs (AMD EPYC, Intel Xeon).", "r²SCAN relaxation in our DFT code, 128 runs (167 atoms): 123 to 1,285 s each on 16 vCPUs (AMD EPYC, Intel Xeon).", "HSE06 single point in our DFT code, 4 runs (167 atoms): 502 to 1,219 s each on 16 vCPUs (AMD EPYC, Intel Xeon)."]}